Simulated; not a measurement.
{"formula": "CsRb4KSb2", "space_group": "P-6m2", "property": "electric field gradients and quadrupole couplings", "method": {"name": "r²SCAN+rVV10", "program": "dft", "known_error": "In our tests on 74 crystals, 83 quadrupole couplings of various elements lay typically 10% from the measured ones, and within 25% four times in five, though small ones can be far off."}, "notes": ["The gradients are for atoms at rest. Vzz is the tensor's principal value of largest size. A coupling is the size of eQVzz/h, for the isotope's tabulated quadrupole moment Q (Stone, IAEA, INDC(NDS)-0833, 2021). A site's number counts its element's sites in the structure's order.", "Spin–orbit coupling is left out, which can move the gradients at and beside Sb. In our tests it moved some heavy elements' by next to nothing, and Bi's in Bi₂Se₃ by over half."], "caution": "The crystal's structure or ground state is in some doubt; see the notes after the results.", "values": {"sites": {"Cs": {"Vzz_1e21_V_per_m2": 16.8, "asymmetry": 0.0, "isotope": "133Cs", "quadrupole_coupling_size_MHz": 1.39, "highest_NQR_line_MHz": 0.299}, "Rb1": {"Vzz_1e21_V_per_m2": -2.52, "asymmetry": 0.0, "isotope": "87Rb", "quadrupole_coupling_size_MHz": 8.12, "highest_NQR_line_MHz": 4.06}, "Rb2": {"Vzz_1e21_V_per_m2": -2.56, "asymmetry": 0.0, "isotope": "87Rb", "quadrupole_coupling_size_MHz": 8.27, "highest_NQR_line_MHz": 4.14}, "K": {"Vzz_1e21_V_per_m2": 3.43, "asymmetry": 0.0, "isotope": "39K", "quadrupole_coupling_size_MHz": 5.0, "highest_NQR_line_MHz": 2.5}, "Sb1": {"Vzz_1e21_V_per_m2": 7.73, "asymmetry": 0.0, "Vzz_axis": "along c (towards a neighbouring Rb)", "isotope": "121Sb", "quadrupole_coupling_size_MHz": 101, "highest_NQR_line_MHz": 30.4}, "Sb2": {"Vzz_1e21_V_per_m2": -0.91, "asymmetry": 0.0, "Vzz_axis": "along c (towards a neighbouring Rb)", "isotope": "121Sb", "quadrupole_coupling_size_MHz": 11.9, "highest_NQR_line_MHz": 3.58}}}, "structure": {"cell": {"a": 6.336, "c": 11.086}, "sites": [["Cs", "1a", 0, 0, 0], ["Rb", "2h", "1/3", "2/3", 0.3332], ["Rb", "2i", "2/3", "1/3", 0.1651], ["K", "1b", 0, 0, 0.5], ["Sb", "1c", "1/3", "2/3", 0], ["Sb", "1f", "2/3", "1/3", 0.5]], "relaxed_in": "r²SCAN+rVV10", "starting_structure": "a calculated one from the Open Quantum Materials Database"}, "ground_state": {"method": "r²SCAN+rVV10", "program": "dft", "energy_above_hull_meV_per_atom": 41, "magnetic_order": "none"}, "notes_on_the_results": {"notes": ["By Löwdin's projections, Sb1's p orbital along the axis of Vzz holds 1.47 electrons, and the two across it 1.46 each on average; Sb2's p orbital along the axis of Vzz holds 1.56 electrons, and the two across it 1.58 each on average. These counts move charge from anions to cations, so they compare only between sites with like neighbours, and to about 0.03 electron. In our tests an imbalance of under 0.2 electron followed the gradient poorly.", "The remaining notes are on the crystal's structure and ground state.", "In r²SCAN+rVV10, a gap as narrow as this crystal's is often half the real one, or less."]}, "run_times": {"this_property": ["r²SCAN+rVV10 single point with electric field gradients (8 atoms, 144 k-points): 36 s on 4 vCPUs (Intel Xeon).", "r²SCAN+rVV10 single point (8 atoms, 144 k-points): 34 s on 4 vCPUs (Intel Xeon).", "Together these used 4.7 vCPU-minutes."]}}